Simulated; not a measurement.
{"formula": "Sr2AgGa4Sn3", "space_group": "P-4m2", "property": "electric field gradients and quadrupole couplings", "method": {"name": "r²SCAN", "program": "dft", "known_error": "In our tests on 74 crystals, 83 quadrupole couplings of various elements lay typically 10% from the measured ones, and within 25% four times in five, though small ones can be far off."}, "notes": ["The gradients are for atoms at rest. Vzz is the tensor's principal value of largest size. A coupling is the size of eQVzz/h, for the isotope's tabulated quadrupole moment Q (Stone, IAEA, INDC(NDS)-0833, 2021). A site's number counts its element's sites in the structure's order.", "Spin–orbit coupling is left out, which can move the gradients at and beside Sn. In our tests it moved some heavy elements' by next to nothing, and Bi's in Bi₂Se₃ by over half.", "The remaining notes are on the crystal's structure and ground state.", "r²SCAN puts grey tin, the reference for Sn, about 0.1 eV per atom too far below white tin, the metal (against the real difference in Mehl et al., arXiv:2010.07168). So a metal's formation energy can be about 0.1 eV too high for each Sn atom, as our fit to measured intermetallics also finds, with a wide scatter. That changes its energy above the hull only where elemental Sn is a competing phase."], "caution": "Some of these results are doubtful; see the notes after them.", "structure": {"cell": {"a": 4.79, "c": 10.902}, "sites": [["Sr", "2g", 0, 0.5, 0.2443], ["Ag", "1a", 0, 0, 0], ["Ga", "1c", 0.5, 0.5, 0.5], ["Ga", "1d", 0, 0, 0.5], ["Ga", "2g", 0, 0.5, 0.8753], ["Sn", "1b", 0.5, 0.5, 0], ["Sn", "2g", 0, 0.5, 0.6294]], "relaxed_in": "r²SCAN", "starting_structure": "a calculated one from the Alexandria database"}, "values": {"sites": {"Sr": {"Vzz_1e21_V_per_m2": -1.12, "asymmetry": 0.06, "isotope": "87Sr", "quadrupole_coupling_size_MHz": 8.28, "highest_NQR_line_MHz": 1.38}, "Ag": {"Vzz_1e21_V_per_m2": -4.88, "asymmetry": 0.0}, "Ga1": {"Vzz_1e21_V_per_m2": -3.38, "asymmetry": 0.0, "Vzz_axis": "along c", "isotope": "69Ga", "quadrupole_coupling_size_MHz": 14.0, "highest_NQR_line_MHz": 6.99}, "Ga2": {"Vzz_1e21_V_per_m2": -4.16, "asymmetry": 0.0, "Vzz_axis": "along c", "isotope": "69Ga", "quadrupole_coupling_size_MHz": 17.2, "highest_NQR_line_MHz": 8.59}, "Ga3": {"Vzz_1e21_V_per_m2": -3.41, "asymmetry": 0.74, "Vzz_axis": "at right angles to c", "isotope": "69Ga", "quadrupole_coupling_size_MHz": 14.1, "highest_NQR_line_MHz": 7.67}, "Sn1": {"Vzz_1e21_V_per_m2": -16.5, "asymmetry": 0.0}, "Sn2": {"Vzz_1e21_V_per_m2": -2.34, "asymmetry": 0.1}}}, "ground_state": {"method": "r²SCAN", "program": "dft", "energy_above_hull_meV_per_atom": 90, "magnetic_order": "none"}, "notes_on_the_results": {"notes": ["By Löwdin's projections, Ga1's p orbital along the axis of Vzz holds 0.77 electrons, and the two across it 0.61 each on average; Ga2's p orbital along the axis of Vzz holds 0.77 electrons, and the two across it 0.61 each on average; Ga3's p orbital along the axis of Vzz holds 0.95 electrons, and the two across it 0.72 each on average. These counts move charge from anions to cations, so they compare only between sites with like neighbours, and to about 0.03 electron. In our tests such counts followed large changes of a gradient, but not always those of about 10%.", "At Sr, Ag, Sn1 and Sn2, a coarser mesh of k-points may change the gradient by up to a quarter, or by 0.04 × 10²¹ V/m² where it is small."]}, "run_times": {"this_property": ["r²SCAN single point with electric field gradients (10 atoms, 1,620 k-points): 24 s on 16 vCPUs (AMD EPYC).", "r²SCAN single point with electric field gradients (10 atoms, 726 k-points): 47 s on 4 vCPUs (AMD EPYC).", "r²SCAN single point (10 atoms, 384 k-points): 47 s on 4 vCPUs (AMD EPYC).", "Together these used 13 vCPU-minutes."]}}